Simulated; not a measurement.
{"formula": "C2H12FeN10O6", "space_group": "P-1", "property": "lattice thermal conductivity", "of": {"temperature_K": 600}, "method": {"name": "the phonons' Boltzmann equation with three-phonon, four-phonon and isotope scattering but none by electrons or spins, and wave-like tunnelling between branches, on forces from r²SCAN+rVV10", "program": "The DFT code, phono3py 4.13 and FourPhonon 1.3, with our own scripts for the force constants", "known_error": "In our tests near 300 K, some in PBEsol, crystals that were too anharmonic for this method or had imaginary modes came out at 0.3 to 4 times the measured value."}, "notes": ["The forces are those of the ferromagnetic state that was calculated, at 0 K. Heat that the spins carry is left out, and so is their scattering of phonons. That scattering would lower the lattice's part, above all where the spins are disordered. In r²SCAN+rVV10 the crystal has no gap, or one of under 0.1 eV. Heat that electrons carry, which is most of a good metal's, is left out, and so is their scattering of phonons. In our test, InAs, InSb and black phosphorus, whose calculated gaps are under 0.1 eV, came within 13% of their measured conductivities. Cu, TiC and θ-TaN came within 15% of the lattice's part in published calculations that have that scattering, but W was 4 times as high. Al was about 2 to 3.5 times as high as published even without it. TiN, HfN, TaC and NbC, which were checked for their high values, were 4 to 9 times as high as published lattice parts.", "An element's sites are numbered in the order in which the structure lists them.", "The supercells' electrons are smeared by 0.2 eV, which weakens any anomaly that comes from the Fermi surface.", "Wavevectors q are in the reciprocal axes of the conventional cell.", "The remaining notes are on the crystal's structure and ground state.", "Without a U, r²SCAN+rVV10 can turn an insulating salt or complex with moments into a metal.", "r²SCAN+rVV10 can give a metal moments that are too large, or that the real one lacks, and can choose the wrong order."], "caution": "Some of these results are doubtful; see the notes after them.", "values": {"conductivity_W_per_m_K": null}, "structure": {"cell": {"a": 6.11, "b": 6.64, "c": 7.567, "alpha": 77.64, "beta": 74.96, "gamma": 70.91}, "sites": [["Fe", "1a", 0, 0, 0], ["C", "2i", 0.2005, 0.1251, 0.5663], ["O", "2i", 0.1347, 0.2165, 0.0542], ["O", "2i", 0.3385, 0.8004, 0.9285], ["O", "2i", 0.3608, 0.4538, 0.7996], ["N", "2i", 0.0246, 0.1499, 0.719], ["N", "2i", 0.1141, 0.6814, 0.5228], ["N", "2i", 0.1147, 0.2295, 0.4148], ["N", "2i", 0.1688, 0.728, 0.3431], ["N", "2i", 0.4266, 0.0092, 0.579], ["H", "2i", 0.1574, 0.22, 0.1781], ["H", "2i", 0.2239, 0.305, 0.9584], ["H", "2i", 0.2903, 0.5208, 0.69], ["H", "2i", 0.341, 0.6629, 0.8933], ["H", "2i", 0.4173, 0.8715, 0.812], ["H", "2i", 0.4702, 0.6226, 0.2422]], "relaxed_in": "r²SCAN+rVV10", "starting_structure": "a measured one from the Crystallography Open Database"}, "ground_state": {"method": "r²SCAN+rVV10", "program": "dft", "energy_above_hull_meV_per_atom": 223, "magnetic_order": "ferromagnetic", "kind_of_order_is_decided_in_this_method": false}, "notes_on_the_results": {"notes": ["The conductivity isn't settled, since the calculation gives its phonons a mean width of 29.6% of their frequencies, counting none as over 100%, which is too wide for the method, whose limit is 8%. That width may be the method's error, since the crystal has stiff bonds, with phonons up to 3344 cm⁻¹, and where such bonds swing, as in a molecular ion, this method can overstate four-phonon scattering. Without four-phonon scattering, whose calculated rates are unsure once they are so high, the mean width would be 6.3%. The fitted force constants give no imaginary phonon.", "Much of the heat would pass by tunnelling between modes, which this method overestimates in a crystal of weakly bound layers, chains or molecules. The solution itself came to 2.14 W/(m K), as a mean over directions. That and the figures below may be far off, and count as no values. In our tests, crystals that were too anharmonic mostly came out at 0.4 to 0.9 times their measured conductivities, but CuI at 4 times. The force constants were fitted to the forces in 142 randomly displaced supercells, without the long-range forces of Born charges, which need a gap.", "By direction, the solution came to 1.89 W/(m K) along a, 1.67 along b and 2.56 along c, and its principal values are 1.61, 2.00 and 2.80. The lowest lies 18° from b. The lowest isn't settled, since much of it is tunnelling between modes, which this method overestimates across weakly bound layers or chains. The middle principal value, 2.00, may be too high, since 85% of it is tunnelling between modes, which this method overestimates across weakly bound chains or molecules.", "The heat capacity is 3.09 MJ/(m³ K). In displacements as large as classical thermal motion's, the cubic forces are 20% of the harmonic ones. The strongest bonds set that figure, which says little of a loosely held atom. Over all the modes, most of which carry little heat, the phonons' widths are on average 29.6% of their frequencies, and would be 6.3% without four-phonon scattering. Four-phonon collisions make 56% of the scattering of those that carry the heat.", "Half of the heat is carried by phonons below 46 cm⁻¹, and nine tenths below 168, in a spectrum that reaches 3344 and whose widest gap runs from 1687 to 3047. Half is carried by free paths of over 3.2 nm, in modes that hold 0.40% of the heat capacity. Half is carried by phonons that are faster than 2.9 km/s, and half by those that live longer than 1.1 ps. These medians follow whichever modes still carry the heat, so more scattering can raise them.", "By frequency, in steps of 25 cm⁻¹ from zero, the shares of the heat are 12, 44, 20, 5, 4, 3, 2, 2, 2 and 2%, with 4% above 250. By branch, counted from the lowest at each wavevector, the first 6 carry 30, 23, 25, 2, 1 and 2%, and the other 87 together 17%.", "These are the 8 modes with the largest shares of the heat on this mesh of 175 wavevectors, each with its number of equivalent wavevectors, its frequency, speed and lifetime, and their joint share: branch 1 at q = (1/7, 1/5, 0), ×2, 22 cm⁻¹, 3.3 km/s, 6.2 ps, 7.5%; branch 3 at q = (0, 0, 1/5), ×2, 67 cm⁻¹, 6.7 km/s, 1.2 ps, 5.7%; branch 3 at q = (1/7, 1/5, 0), ×2, 44 cm⁻¹, 5.7 km/s, 1.6 ps, 5.5%; branch 2 at q = (0, 0, 1/5), ×2, 32 cm⁻¹, 3.3 km/s, 3.5 ps, 3.9%; branch 3 at q = (1/7, 1/5, 1/5), ×2, 49 cm⁻¹, 5.0 km/s, 1.4 ps, 3.8%; branch 1 at q = (1/7, 1/5, 1/5), ×2, 26 cm⁻¹, 3.1 km/s, 3.2 ps, 3.4%; branch 3 at q = (0, 1/5, 0), ×2, 42 cm⁻¹, 4.6 km/s, 1.2 ps, 2.9%; branch 1 at q = (0, 1/5, 0), ×2, 23 cm⁻¹, 2.7 km/s, 3.1 ps, 2.7%. The modes nearest Γ also stand for the longer waves that the mesh misses, so their shares, and those of the lowest frequencies, depend on the mesh. The four-phonon rates are sampled at random, so the lifetime and share of a mode that is scattered mostly that way can be far off.", "It would be 26% higher without four-phonon scattering, the same with one isotope of each element, and the same by relaxation times, which treat every collision as resisting the flow. Tunnelling between modes gives 86% of it, or 1.8 W/(m K), which is left out of the shares of the heat above. Our own correction for the longest sound waves, which phono3py's mesh samples poorly, gives 3% of the conductivity. In grains of 100 nm, whose walls scatter every phonon, it is 2.12 W/(m K), or 99% as much. That includes 1.8 W/(m K) of tunnelling, which was calculated again with the walls' scattering added to the modes' widths. Of the heat in those grains, tunnelling aside, half is carried below 48 cm⁻¹ and nine tenths below 179, and the lowest three branches carry 77%. Tunnelling isn't calculated again for the mean values without four-phonon scattering and with one isotope of each element, but is held at 1.8 W/(m K).", "By the fitted force constants, the lowest optical mode at Γ is 82 cm⁻¹, with 88% of its kinetic energy on O (48% on O1 and 24% on O2); and the lowest mode of the waves that double the cell, at q = (1/2, 0, 1/2), is 24 cm⁻¹, moving the atoms mostly along b, with 47% of its kinetic energy on O (18% on O2 and 16% on O3), 23% on N and 21% on Fe. Under 40 cm⁻¹ the fit can be off by tens of cm⁻¹, and can hide a weak instability. A mode can be low because its atoms are heavy, so these shares needn't show which atom is held most loosely.", "At 600 K its phonons are strongly damped. Heat then also shifts their frequencies, which is left out, and can change the value by a third or more. The widths and the four-phonon share may be too high, and the conductivity too low, since the crystal has stiff bonds, with phonons up to 3344 cm⁻¹, and where such bonds swing, as in a molecular ion, this method can overstate four-phonon scattering. Hydrogen's zero-point motion is large, and its effect on the force constants is left out. In our test, r²SCAN gave LiH 1.5 times its measured conductivity, and NaH 3 times a pressed pellet's.", "In its harmonic spectrum, by frozen waves, a mode at Γ or on the zone's boundary is too soft, beside the calculation's noise, to be sure of its frequency or that it's real.", "The remaining notes are on the crystal's structure and ground state.", "Its volume ends 9% smaller than in the measured structure from which it began. The calculation leaves out thermal and zero-point expansion.", "The magnetic order is undecided, since the lowest states are too close to rank with confidence."]}, "run_times": {"this_property": ["Drawing of randomly displaced supercells: 5 s on 4 vCPUs (AMD EPYC).", "r²SCAN+rVV10 single point, 146 runs (spin-polarised): from 35 s (93 atoms, 24 k-points) to 5.5 min (155 atoms, 48 k-points) on 16 vCPUs, summing to 3.8 h.", "phono3py and FourPhonon, phonon Boltzmann transport with three-phonon scattering and randomly sampled four-phonon processes, after a fit of force constants to given forces (31 atoms, 175 three-phonon q-points): 28 min on 32 vCPUs (Intel Xeon).", "Together these used 75 vCPU-hours."]}}